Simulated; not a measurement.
{"formula": "CaPtSi3", "space_group": "I4mm", "property": "electric field gradients and quadrupole couplings", "method": {"name": "r²SCAN", "program": "dft", "known_error": "In our tests on 74 crystals, 83 quadrupole couplings of various elements lay typically 10% from the measured ones, and within 25% four times in five, though small ones can be far off."}, "notes": ["The gradients are for atoms at rest. Vzz is the tensor's principal value of largest size. A coupling is the size of eQVzz/h, for the isotope's tabulated quadrupole moment Q (Stone, IAEA, INDC(NDS)-0833, 2021). A site's number counts its element's sites in the structure's order.", "Spin–orbit coupling is left out, which can move the gradients at and beside Pt. In our tests it moved some heavy elements' by next to nothing, and Bi's in Bi₂Se₃ by over half."], "caution": "Some of these results are doubtful; see the notes after them.", "values": {"sites": {"Ca": {"Vzz_1e21_V_per_m2": 1.26, "asymmetry": 0.0, "Vzz_axis": "along c (towards a neighbouring Pt)", "isotope": "43Ca", "quadrupole_coupling_size_MHz": 1.24, "highest_NQR_line_MHz": 0.266}, "Pt": {"Vzz_1e21_V_per_m2": null}, "Si1": {"Vzz_1e21_V_per_m2": -3.67, "asymmetry": 0.0}, "Si2": {"Vzz_1e21_V_per_m2": 4.27, "asymmetry": 0.46}}}, "structure": {"cell": {"a": 4.23, "c": 9.825}, "sites": [["Ca", "2a", 0, 0, 0], ["Pt", "2a", 0, 0, 0.3581], ["Si", "2a", 0, 0, 0.6002], ["Si", "4b", 0, 0.5, 0.2408]], "relaxed_in": "r²SCAN", "starting_structure": "a calculated one from the Materials Project"}, "ground_state": {"method": "r²SCAN", "program": "dft", "energy_above_hull_meV_per_atom": 12, "magnetic_order": "none"}, "notes_on_the_results": {"notes": ["In 10²¹ V/m², Vzz comes out as −9.04 (asymmetry 0.00) at Pt. That isn't given as a value, since it's what is left of large parts that cancel, on which our codes have disagreed.", "At Si1 and Si2, a coarser mesh of k-points may change the gradient by up to a quarter, or by 0.04 × 10²¹ V/m² where it is small."]}, "run_times": {"this_property": ["r²SCAN single point with electric field gradients, 2 runs (5 atoms): 14 s (2,025 k-points) and 25 s (4,500 k-points) on 4 vCPUs (AMD EPYC)."]}}